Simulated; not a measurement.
{"formula": "Li2SiF6", "space_group": "P321", "property": "dielectric response", "method": {"name": "r²SCAN perturbation theory, at 0 K", "program": "dft", "known_error": "In our tests against measurements, in r²SCAN, electronic permittivities of main-group and closed-shell compounds were typically 4% too high (65 crystals), and static ones under 20 were 4% off (85, mostly measured at room temperature)."}, "notes": ["The indices and the reflectance, at normal incidence, hold well below the gap and above the vibrations, and the polarisability is by Clausius and Mossotti's relation. A single permittivity is a mean over directions, and the single index and the reflectance follow from the mean electronic permittivity. The principal indices are listed lowest first, and the birefringence is their spread.", "Tensors have x along a and y in the plane of a and b, and a Born tensor is that of the atom at its site's listed position, with a row for each direction of the field. An element's sites are numbered in the structure's order.", "The listed frequencies are harmonic, at Γ and transverse, with each degenerate set given once. Stability away from Γ wasn't calculated.", "The static permittivity is for a cell that keeps its shape, so it leaves out any part from a piezoelectric strain.", "The remaining notes are on the crystal's structure and ground state.", "The gap of a halide in r²SCAN is typically 25 to 35% too narrow, by our tests."], "structure": {"cell": {"a": 8.164, "c": 4.505}, "sites": [["Li", "3e", 0.3681, 0, 0], ["Li", "3f", 0.7028, 0, 0.5], ["Si", "1a", 0, 0, 0], ["Si", "2d", "1/3", "2/3", 0.5114], ["F", "6g", 0.0943, 0.197, 0.7869], ["F", "6g", 0.1372, 0.5823, 0.7261], ["F", "6g", 0.2261, 0.4697, 0.2972]], "relaxed_in": "r²SCAN", "starting_structure": "a calculated one from the Materials Project"}, "values": {"static_permittivity": 6.05, "electronic_permittivity": 1.93, "ionic_permittivity": 4.12, "refractive_index": 1.39, "principal_refractive_indices": [1.384, 1.392, 1.392], "birefringence": 0.007, "reflectance_below_the_gap": 0.027, "electronic_polarisability_Å3_per_formula_unit": 4.9, "static_permittivity_tensor": [[6.15, 0, 0], [0, 6.15, 0], [0, 0, 5.84]], "electronic_permittivity_tensor": [[1.94, 0, 0], [0, 1.94, 0], [0, 0, 1.92]], "born_charges_e": [{"site": "Li1", "mean": 1.12, "tensor": [[1.11, 0, 0], [0, 1.12, 0], [0, -0.03, 1.13]]}, {"site": "Li2", "mean": 1.08, "tensor": [[1.12, 0, 0], [0, 1.1, -0.01], [0, -0.05, 1.0]]}, {"site": "Si1", "mean": 3.45}, {"site": "Si2", "mean": 3.43, "tensor": [[3.47, -0.02, 0], [0.02, 3.47, 0], [0, 0, 3.35]]}, {"site": "F1", "mean": -0.94, "tensor": [[-0.77, 0.02, 0.07], [0.01, -1.11, 0.26], [0.08, 0.27, -0.93]]}, {"site": "F2", "mean": -0.94, "tensor": [[-1.06, -0.14, 0.19], [-0.14, -0.84, 0.18], [0.19, 0.18, -0.91]]}, {"site": "F3", "mean": -0.94, "tensor": [[-0.78, 0.01, -0.09], [-0.01, -1.12, -0.25], [-0.09, -0.26, -0.91]]}], "infrared_active_frequencies_cm-1": [95, 112, 121, 138, 147, 152, 159, 174, 226, 246, 277, 278, 282, 294, 304, 311, 318, 325, 327, 335, 371, 399, 406, 408, 416, 456, 466, 478, 483, 490, 495, 501, 537, 664, 708, 717, 738, 796, 802], "permittivity_that_each_adds": [0.0, 0.0, 0.0, 0.02, 0.0, 0.02, 0.02, 0.08, 0.54, 0.42, 0.14, 0.27, 0.48, 0.04, 0.09, 0.55, 0.0, 0.07, 0.18, 0.0, 0.48, 0.0, 0.0, 0.0, 0.01, 0.05, 0.0, 0.01, 0.0, 0.0, 0.0, 0.05, 0.01, 0.01, 0.2, 0.36, 0.01, 0.0, 0.0], "other_optical_frequencies_cm-1": [101, 133, 272, 314, 323, 415, 418, 447, 460, 525, 662, 677, 701], "highest_polar_longitudinal_frequency_cm-1": 847}, "ground_state": {"method": "r²SCAN", "program": "dft", "energy_above_hull_meV_per_atom": 0, "magnetic_order": "none"}, "notes_on_the_results": {"notes": ["Of the 4.12 that the ions add to the mean permittivity, 0.55 comes from the vibration at 311 cm⁻¹ (kinetic energy 83% Li and 16% F), 0.54 from that at 226 cm⁻¹ (92% Li) and 0.48 from that at 371 cm⁻¹ (76% Li and 23% F). The polar vibrations' mean frequency, weighted by what each adds and taken over inverse squares, is 296 cm⁻¹. That leaves out those under 174 cm⁻¹, which together add only 0.06.", "The lowest optical vibration's kinetic energy is 77% F and 21% Si, and the highest one's 62% Si and 33% F."]}, "run_times": {"this_property": ["r²SCAN DFPT Γ-point phonons, permittivity and Born charges with their ground state (27 atoms, 36 k-points, further k-points of its own for the field's response): 52 s on 16 vCPUs (AMD EPYC)."]}}